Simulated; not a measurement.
{"formula": "Rb3DyHo2O6", "space_group": "C2/m", "property": "relaxed structure and formation energy", "method": {"name": "r²SCAN", "program": "our DFT code", "known_error": "On compounds of trivalent lanthanides with 4f in the core in our tests, it missed measured volumes by 1.5% and five formation enthalpies by 0.1 eV per atom on average. Its competing phases and elements may have used any of our builds. Put on one zero, their energies agreed within 0.13 meV per atom in nine of ten, but about one magnetic run in fifty ended in another state."}, "notes": ["A learned potential took the relaxation's first steps, and DFT finished it. No distortion of lower symmetry was looked for, except any that an order of spins or orbitals brings, so the crystal may be unstable against one.", "The hull is built from a list of measured and predicted phases of these elements, in the same method. Most of those were relaxed by a learned potential and then loosely by DFT, which in a few left the potential's cell as it was.", "A label such as Rb1 counts that element's sites, in the structure's order.", "The formation energy is relative to bcc Rb, hcp Dy (taken without spin, though weak 5d moments would lower that metal by about 20 meV per atom in r²SCAN with 4f frozen), hcp Ho (taken without spin, though weak 5d moments would lower that metal by about 20 meV per atom in r²SCAN with 4f frozen) and O₂ molecules.", "Our list of phases has no other structure of this formula, so none was compared.", "Dy and Ho are calculated as trivalent, with their 4f electrons held in the core, so those moments and levels are left out. Their PAW files are pslibrary's, regenerated with an added f projector that was set by agreement with VASP.", "Holding 4f in the core leaves false steps in formation energy from one lanthanide to the next. In our tests against measurement, and relative to La₂O₃, the sesquioxides in plain r²SCAN are bound too weakly by 0.4 eV for each Pr, 0.25 for Nd and 0.1 for Sm, and too strongly by up to 0.1 for Tb to Er and 0.2 for Tm. Gd's and Lu's, with 4f in the valence, are 0.15 and 0.2 too weak on that scale. The steps are smaller in alloys. The energy above the hull mostly cancels these steps. A frozen 4f shell overstates the lanthanides' contraction. In our r²SCAN tests against measured cells, insulators' volumes were typically 2% too large with Pr or Nd and 1 to 2% too small with Dy to Tm, against 0.5% too large with Y, La or Lu.", "The gap in r²SCAN is usually too narrow, but the 4f levels that are left out, above all Pr's and Tb's, can really lie inside a wide gap, and make the real one narrower still."], "values": {"formation_energy_eV_per_atom": -2.989, "energy_above_hull_meV_per_atom": 2, "band_gap_eV": 4.1, "gap_is_direct": false, "least_direct_gap_eV": 4.19, "density_g_per_cm3": 6.92, "volume_Å3_per_atom": 16.88, "magnetic_order_without_4f_moments": "none", "dimensions_of_bonding": 3, "is_polar": false, "nearest_neighbours_Å": {"Ho–O": 2.3, "Dy–O": 2.31, "Rb–O": 2.9}, "neighbours": {"Rb1": "6 O (2 at 2.90 and 4 at 2.91 Å)", "Rb2": "6 O (2 at 2.90 and 4 at 2.91 Å)", "Dy": "6 O at 2.31 Å [DyO₆ octahedron, angles 82 to 98°]", "Ho": "6 O at 2.30 Å [HoO₆ octahedron, angles 82 to 98°]", "O1": "2 Ho at 2.30 Å, 1 Dy at 2.31 Å and 3 Rb (1 at 2.90 and 2 at 2.91 Å)", "O2": "2 Ho at 2.30 Å, 1 Dy at 2.31 Å and 3 Rb (1 at 2.90 and 2 at 2.91 Å)"}, "shortest_distances_of_other_pairs_Å": {"Rb–Rb": 3.46, "Ho–Ho": 3.46, "Dy–Ho": 3.46, "Rb–Ho": 3.82, "Rb–Dy": 3.82}, "lowest_mixture_of_other_formulas": [{"formula": "RbHoO2", "space_group": "P6_3/mmc", "share_of_atoms": 0.667, "formation_energy_eV_per_atom": -2.999, "structure_is_by_analogy": true}, {"formula": "RbDyO2", "space_group": "P6_3/mmc", "share_of_atoms": 0.333, "formation_energy_eV_per_atom": -2.978, "structure_is_by_analogy": true}], "energy_above_that_mixture_meV_per_atom": 2}, "structure": {"cell": {"a": 5.998, "b": 10.389, "c": 6.804, "beta": 107.09}, "sites": [["Rb", "2a", 0, 0, 0], ["Rb", "4g", 0, 0.3333, 0], ["Dy", "2d", 0, 0.5, 0.5], ["Ho", "4h", 0, 0.1667, 0.5], ["O", "4i", 0.2236, 0, 0.6752], ["O", "8j", 0.2258, 0.3326, 0.6752]], "relaxed_in": "r²SCAN", "before_relaxation": {"source": "a calculated one from the Alexandria database", "space_group": "C2/m", "cell": {"a": 6.059, "b": 10.495, "c": 6.861, "beta": 107.13}, "sites": [["Rb", "2a", 0, 0, 0], ["Rb", "4g", 0, 0.3332, 0], ["Dy", "2d", 0, 0.5, 0.5], ["Ho", "4h", 0, 0.1667, 0.5], ["O", "4i", 0.2236, 0, 0.6748], ["O", "8j", 0.2256, 0.3327, 0.6748]]}}, "notes_on_the_results": {"notes": ["Through its 6 O, Dy shares edges with 6 Ho. Through its 6 O, Ho shares edges with 3 Dy and 3 Ho. That count leaves out Rb.", "The RbHoO₂ in the mixture lies 2 meV per atom below a measured form, which is in space group R-3m (COD 1528049).", "The RbDyO₂ in the mixture lies 2 meV per atom below a measured form, which is in space group R-3m (COD 1528048).", "No moments survive from a start with parallel spins.", "The band gap is indirect, from Γ to the zone-boundary point k = (0, 1, 0). The least direct gap lies at a point near k = (0.5, 0.41, −0.5). Here k is in the reciprocal axes of the conventional cell."]}, "run_times": {"relaxation_and_ground_state": ["The learned potential PET-OMat, first guess at the structure, which DFT may not use (12 atoms): 12 s on 4 vCPUs (AMD EPYC).", "Our DFT code, r²SCAN single point, 2 runs (12 atoms): 27 s (200 k-points) and 33 s (48 k-points, spin-polarised) on 4 vCPUs (Intel Xeon).", "Our DFT code, r²SCAN relaxation (12 atoms, 48 k-points, 5 steps): 17 s on 4 vCPUs (Intel Xeon).", "Our DFT code, r²SCAN single point with band energies, 2 runs (12 atoms, 48 k-points): 4 s (bands at 118 k-points) and 4 s (bands at 106 k-points) on 16 vCPUs (AMD EPYC).", "Our DFT code, r²SCAN single point with band energies (12 atoms, 48 k-points, bands at 44 k-points): 21 s on 4 vCPUs (Intel Xeon).", "Together these used 9.5 vCPU-minutes."]}}